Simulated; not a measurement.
{"formula": "NaCdInCl6", "space_group": "P-31c", "property": "electric field gradients and quadrupole couplings", "method": {"name": "r²SCAN+rVV10", "program": "dft", "known_error": "In our tests on 74 crystals, 83 quadrupole couplings of various elements lay typically 10% from the measured ones, and within 25% four times in five, though small ones can be far off."}, "notes": ["The gradients are for atoms at rest. Vzz is the tensor's principal value of largest size. A coupling is the size of eQVzz/h, for the isotope's tabulated quadrupole moment Q (Stone, IAEA, INDC(NDS)-0833, 2021).", "Spin–orbit coupling is left out, which can move the gradients at and beside In. In our tests it moved some heavy elements' by next to nothing, and Bi's in Bi₂Se₃ by over half.", "The remaining notes are on the crystal's structure and ground state.", "The gap of a halide in r²SCAN+rVV10 is typically 25 to 35% too narrow, by our tests."], "structure": {"cell": {"a": 6.572, "c": 12.047}, "sites": [["Na", "2b", 0, 0, 0], ["Cd", "2c", "1/3", "2/3", 0.25], ["In", "2d", "2/3", "1/3", 0.25], ["Cl", "12i", 0.0113, 0.359, 0.6296]], "relaxed_in": "r²SCAN+rVV10", "starting_structure": "a calculated one from the Alexandria database"}, "values": {"sites": {"Na": {"Vzz_1e21_V_per_m2": -0.056, "asymmetry": 0.0, "isotope": "23Na", "quadrupole_coupling_size_MHz": 0.141, "highest_NQR_line_MHz": 0.071}, "Cd": {"Vzz_1e21_V_per_m2": 1.3, "asymmetry": 0.0}, "In": {"Vzz_1e21_V_per_m2": 0.38, "asymmetry": 0.0, "isotope": "115In", "quadrupole_coupling_size_MHz": 7.12, "highest_NQR_line_MHz": 1.19}, "Cl": {"Vzz_1e21_V_per_m2": -10.8, "asymmetry": 0.7, "Vzz_axis": "at 88° to its shortest bond (to In)", "isotope": "35Cl", "quadrupole_coupling_size_MHz": 21.3, "highest_NQR_line_MHz": 11.5}}}, "ground_state": {"method": "r²SCAN+rVV10", "program": "dft", "energy_above_hull_meV_per_atom": 0, "magnetic_order": "none"}, "notes_on_the_results": {"notes": ["By Löwdin's projections, Cl's p orbital along the axis of Vzz holds 1.96 electrons, and the two across it 1.80 each on average. These counts move charge from anions to cations, so they compare only between sites with like neighbours, and to about 0.03 electron. In our tests an imbalance of under 0.2 electron followed the gradient poorly."]}, "run_times": {"this_property": ["r²SCAN+rVV10 single point with electric field gradients (18 atoms, 108 k-points): 13 s on 16 vCPUs (Intel Xeon).", "r²SCAN+rVV10 single point (18 atoms, 108 k-points): 16 s on 16 vCPUs (Intel Xeon).", "Together these used 7.7 vCPU-minutes."]}}